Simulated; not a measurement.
{"formula": "AgCuGa2Se4", "space_group": "I-4", "property": "Bader charges", "method": {"name": "r²SCAN, with Bader's analysis of the density", "program": "our DFT code", "known_error": "In our tests on over 100 crystals, our DFT code's and VASP's mean charges of an element differed by 0.01 e in the median, and by about 0.3 e at most, in perchlorates, where our DFT code's match a calculation with all the electrons."}, "notes": ["A Bader charge is not an oxidation state: in a salt it's usually smaller, and in an alloy it also counts how the atoms share the space.", "Our own script averages the atoms' charges, and gives any maximum of the density on a bond between two like atoms of a non-metal or metalloid to those atoms.", "The remaining notes are on the crystal's structure and ground state.", "r²SCAN puts Cu's and Ag's filled d levels too high, so such a compound's gap is typically 0.6 to 1.1 eV too narrow, and can close."], "structure": {"cell": {"a": 5.785, "c": 11.144}, "sites": [["Ag", "2a", 0, 0, 0], ["Cu", "2c", 0, 0.5, 0.25], ["Ga", "2b", 0, 0, 0.5], ["Ga", "2d", 0, 0.5, 0.75], ["Se", "8g", 0.2352, 0.2361, 0.3682]], "relaxed_in": "r²SCAN", "starting_structure": "a calculated one from the Materials Project"}, "values": {"mean_charges_e": {"Ag": 0.31, "Cu": 0.44, "Ga": 1.07, "Se": -0.72}, "mean_basin_volumes_Å3": {"Ag": 22.8, "Cu": 15.7, "Ga": 14.9, "Se": 29.6}}, "ground_state": {"method": "r²SCAN", "program": "our DFT code", "energy_above_hull_meV_per_atom": 11, "magnetic_order": "none"}, "run_times": {"this_property": ["Our DFT code, r²SCAN single point with Bader charges (8 atoms, 200 k-points): 22 s on 4 vCPUs (AMD EPYC)."]}}